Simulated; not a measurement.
{"formula": "La2Ni2Al", "space_group": "Cmmm", "property": "electric field gradients and quadrupole couplings", "method": {"name": "r²SCAN", "program": "our DFT code", "known_error": "In our tests on 74 crystals, 83 quadrupole couplings of various elements lay typically 10% from the measured ones, and within 25% four times in five, though small ones can be far off."}, "notes": ["The gradients are for atoms at rest. Vzz is the tensor's principal value of largest size. A coupling is the size of eQVzz/h, for the isotope's tabulated quadrupole moment Q (Stone, IAEA, INDC(NDS)-0833, 2021).", "The gradient at Ni is less sure than the known error says. In our repeats of gradients over 0.3 × 10²¹ V/m² that passed our other checks, our DFT code's and VASP's sizes differed by over a quarter at 17 of 48 sites of Ni and 12 of 44 of Ir, against 4% of all others."], "caution": "Some of these results are doubtful; see the notes after them.", "values": {"sites": {"La": {"Vzz_1e21_V_per_m2": -6.31, "asymmetry": 0.58, "isotope": "139La", "quadrupole_coupling_size_MHz": 31.5, "highest_NQR_line_MHz": 6.51}, "Ni": {"Vzz_1e21_V_per_m2": 6.01, "asymmetry": 0.73, "isotope": "61Ni", "quadrupole_coupling_size_MHz": 23.6, "highest_NQR_line_MHz": 12.8}, "Al": {"Vzz_1e21_V_per_m2": -2.09, "asymmetry": 0.17, "Vzz_axis": "along b (towards a neighbouring Ni)", "isotope": "27Al", "quadrupole_coupling_size_MHz": 7.42, "highest_NQR_line_MHz": 2.21}}}, "structure": {"cell": {"a": 3.972, "b": 13.972, "c": 3.925}, "sites": [["La", "4i", 0, 0.1317, 0], ["Ni", "4j", 0, 0.3056, 0.5], ["Al", "2c", 0.5, 0, 0.5]], "relaxed_in": "r²SCAN", "starting_structure": "a calculated one from the Alexandria database"}, "ground_state": {"method": "r²SCAN", "program": "our DFT code", "energy_above_hull_meV_per_atom": 64, "magnetic_order": "none"}, "notes_on_the_results": {"notes": ["By Löwdin's projections, Al's p orbital along the axis of Vzz holds 0.82 electrons, and the two across it 0.69 each on average. These counts move charge from anions to cations, so they compare only between sites with like neighbours, and to about 0.03 electron. In our tests an imbalance of under 0.2 electron followed the gradient poorly.", "At La and Ni, a coarser mesh of k-points may change the gradient by up to a quarter, or by 0.04 × 10²¹ V/m² where it is small.", "The remaining notes are on the crystal's structure and ground state.", "Another structure of this formula, one built by analogy in space group Immm, lies 40 meV per atom below the crystal."]}, "run_times": {"this_property": ["Our DFT code, r²SCAN single point with electric field gradients (5 atoms, 3,822 k-points): 23 s on 16 vCPUs (Intel Xeon).", "Our DFT code, r²SCAN single point with electric field gradients (5 atoms, 1,728 k-points): 47 s on 4 vCPUs (Intel Xeon).", "Our DFT code, r²SCAN single point (5 atoms, 800 k-points): 26 s on 4 vCPUs (Intel Xeon).", "Together these used 11 vCPU-minutes."]}}